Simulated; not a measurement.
{"formula": "Tl2Co3F8", "space_group": "C2/m", "property": "one free layer's structure and bands, and the energy to peel it off the crystal", "method": {"name": "r²SCAN+U+rVV10 (U = 2.3 eV on Co), with HSE06 for the gap that is marked so", "program": "dft", "known_error": "Layers with moments or a Hubbard U are all but untested against measurement, and in our tests of r²SCAN+rVV10 on others its exfoliation energies lay within the wide scatter of measurements for three crystals and 35% under the one measurement for a fourth, the gaps of 11 monolayers were on average a fifth narrower than tunnelling spectra give on a substrate (which itself narrows them), and the ionisation energies of three dichalcogenides were within 0.15 eV of the usual values on a substrate, so that with the narrow gaps their affinities came out 0.4 to 0.6 eV too large, while wide-gap BN's ionisation energy was 1.5 eV too small. Those tests were all without HSE06."}, "notes": ["X lies along the layer's a, and Y along its b.", "The layer's gap and levels depend on the Hubbard U, and on the program: in our tests on three such layers, two programs' gaps differed by 0.03 to 0.5 eV.", "The layer's other figures leave out spin–orbit coupling.", "The free layer keeps the order of spins that it has within the crystal, and no other was tried.", "The layer was relaxed with about 14 Å of vacuum between its images, keeping its symmetry, and wasn't tested for distortions or unstable vibrations. Its cell is converged to about 0.3% by its stress, with any steps made between relaxations in fixed cells.", "The space group and the ground state are the bulk crystal's, as are the sizes of the errors in the later notes, though their warnings about the method hold for the layer too.", "The remaining notes are on the crystal's structure and ground state.", "In our tests on five chlorides and bromides, the gap in r²SCAN with a U was up to 1.5 eV too narrow. We have tested no fluoride, whose gap may be several eV too narrow.", "With spin–orbit coupling a gap in r²SCAN+U+rVV10 is usually too narrow, so it needn't be nearer the real one than the gap without.", "r²SCAN+U+rVV10 can choose the wrong magnetic order, or give one to a crystal that really has none."], "caution": "Some of these results are doubtful; see the notes after them.", "structure": {"free_layer": {"layer_group_in_its_standard_setting": "p2/m11", "cell": {"a": 5.364, "b": 6.196, "gamma": 90.0}, "columns": ["element", "x", "y", "height_Å", "moment_within_its_sphere_μB"], "atoms": [["Tl", 0.9964, 0.5, -2.582, 0.0], ["Tl", 0.0035, 0.5, 2.582, 0.0], ["Co", 0.0, 0.0, 0.0, 2.64], ["Co", 0.5, 0.2529, 0.0, 2.64], ["Co", 0.5, 0.7471, 0.0, 2.64], ["F", 0.3699, 0.5, -1.147, 0.06], ["F", 0.8238, 0.2359, -1.034, 0.06], ["F", 0.8238, 0.7641, -1.034, 0.06], ["F", 0.335, 0.0, -1.026, 0.08], ["F", 0.665, 0.0, 1.026, 0.08], ["F", 0.1762, 0.2359, 1.034, 0.06], ["F", 0.1762, 0.7641, 1.034, 0.06], ["F", 0.6301, 0.5, 1.147, 0.06]], "relaxed_in": "r²SCAN+U+rVV10 (U = 2.3 eV on Co)"}, "bulk_crystal": {"cell": {"a": 13.104, "b": 6.248, "c": 5.404, "beta": 108.46}, "sites": [["Tl", "4i", 0.2851, 0, 0.8302], ["Co", "2a", 0, 0, 0], ["Co", "4h", 0, 0.2548, 0.5], ["F", "4i", 0.0833, 0, 0.4005], ["F", "4i", 0.4057, 0, 0.5446], ["F", "8j", 0.0831, 0.2294, 0.884]], "relaxed_in": "r²SCAN+U+rVV10 (U = 2.3 eV on Co)", "starting_structure": "a calculated one from the Alexandria database"}}, "values": {"exfoliation_energy_meV_per_Å2": 20.7, "exfoliation_energy_meV_per_atom": 54, "exfoliation_energy_without_relaxing_the_layer_meV_per_Å2": 25.0, "layer_band_gap_eV": 3.95, "layer_gap_is_direct": null, "layer_least_direct_gap_within_one_spin_eV": 3.95, "layer_least_direct_gap_at": "X", "layer_band_gap_hse06_eV": 4.81, "layer_band_gap_with_spin_orbit_eV": 3.94, "layer_ionisation_energy_eV": 5.57, "layer_electron_affinity_eV": 1.62, "layer_magnetic_order": "ferromagnetic", "layer_net_moment_μB_per_formula_unit": 9.0, "layer_thickness_between_outermost_nuclei_Å": 5.16, "layer_strain_when_freed_percent": -0.8, "layer_spacing_in_the_crystal_Å": 6.21, "shortest_contact_between_layers_Å": 2.92}, "ground_state": {"method": "r²SCAN+U+rVV10", "program": "dft", "energy_above_hull_meV_per_atom": 62, "magnetic_order": "ferromagnetic", "kind_of_order_is_decided_in_this_method": false}, "notes_on_the_results": {"notes": ["The layer's gap comes out indirect, with its valence top at X and its conduction bottom at a point 0.5 of the way from Γ to Y, but by under 0.1 eV, too little for the method to settle.", "In HSE06, by the DFT code, at the same positions and without spin–orbit coupling, the layer's gap is 4.81 eV. The crystal's gap in HSE06 is 4.20 eV.", "In the DFT code's r²SCAN+U+rVV10, the layer's gap is 3.94 eV with spin–orbit coupling and 3.95 eV without. The run with the coupling was started with the spins along the layer's normal.", "Its electrons with a Hubbard U keep the orbitals that they fill in the crystal.", "The shortest contact between the crystal's layers is Tl–F, which may be partly a chemical bond, unlike those in the van der Waals crystals of our tests.", "The remaining notes are on the crystal's structure and ground state.", "The magnetic order is undecided, since the lowest states are too close to rank with confidence.", "The gap depends on the order: in r²SCAN+U+rVV10 and on the same k-points, another state, with opposed spins and no net moment, has a gap that is 0.15 eV wider."]}, "run_times": {"this_property": ["r²SCAN+U+rVV10 single point, 8 runs (13 atoms, spin-polarised): from 9 s (100 k-points) to 43 s (20 k-points, cell with vacuum) on 16 vCPUs, summing to 2.1 min.", "r²SCAN+U+rVV10 relaxation in a fixed cell, 4 runs (13 atoms, 20 k-points, spin-polarised, cell with vacuum): from 19 s (4 steps) to 25 s (5 steps) on 16 vCPUs (AMD EPYC), summing to 90 s.", "r²SCAN+U+rVV10 single point with band energies, 5 runs (13 atoms, spin-polarised, cell with vacuum): from 14 s (12 k-points, bands at 13 k-points) to 61 s (20 k-points, bands at 54 k-points) on 16 vCPUs (AMD EPYC), summing to 2.5 min.", "HSE06 single point with band energies, 2 runs (13 atoms, spin-polarised): 28 s (30 k-points, bands at 3 k-points) and 51 s (12 k-points, bands at 6 k-points, cell with vacuum) on 16 vCPUs (AMD EPYC).", "r²SCAN+U+rVV10+SOC single point with band energies (13 atoms, 12 k-points, bands at 13 k-points, cell with vacuum): 23 s on 16 vCPUs (AMD EPYC).", "Together these used 2.1 vCPU-hours."]}}